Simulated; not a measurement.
{"material": "amorphous SiO₂/largely crystalline HfO₂ with an oxide layer of 75% Gd and 25% Ra", "family": "dipole layers between amorphous silica and largely crystalline hafnia", "design": {"dopant": "Gd", "codopant": "Ra", "share": 25}, "added_cations_1e14_per_cm2": {"Gd": 5.44, "Ra": 1.81}, "method": "Learned potentials made this structure. NEP89 quenched the two films, and PET-MAD relaxed them, and then, with every mass set to 25 u, melted the middle of the stack at 5000 K, held it at 3200 K for 4.5 ps, cooled it to 1400 K in 9 ps and then to 100 K, and relaxed it. r²SCAN in VASP at 420 eV (PAW, Γ point, dipole correction) then relaxed it for up to 12 steps, towards 0.12 eV/Å. Atoms tagged 0 stayed where the potentials put them, and those tagged 2 moved as one body. A threshold shift is the vacuum step of a blank, which is the same stack with a layer of HfO₂, less this stack's. The learned potential is poor for open 4f shells, so it melted Y in place of Gd, and only the DFT relaxation tells the two apart. There Gd is trivalent, with its 4f electrons held in the core, so their levels are left out of the gap. Our DFT code has no PAW file of Eu, Gd or Yb with 4f in the core, so VASP calculated these cells. The undoped ones are our DFT code's.", "check_against_measurements": "This method missed its check: for six elements, differences between mean shifts were 0.32 V off, where 0.25 was allowed and predicting no change gives 0.44. That supports a large change's direction, and not its size. The other quantities are unchecked. Measured with Gd alone, in other stacks: about −0.35 V from a cap of unknown dose, though +0.11 V without the gate's silicon overlayer (Caraveo-Frescas et al., Applied Physics Letters, 2012). No measured shift was compared for Ra.", "limits": "There is no silicon channel, gate metal or fixed charge, and the layer was put at the interface by hand. The potentials have no explicit long-range electrostatics. PET-MAD's energies favour large dipoles more than r²SCAN's do, so it probably exaggerates differences between layers. The slab's free faces can set its gap. The melt's height is fixed by an assumed volume for each oxide, which the added thickness mostly repeats.", "note": "This is one small glass. Its step scatters from glass to glass by 0.6 to 1.2 V, depending on the layer, so only the mean of many is a prediction. A state's shares are of its weight inside VASP's PAW spheres, and another division would give other shares.", "zero_of_the_shifts": "The blank only adds HfO₂ to HfO₂, which should shift nothing, yet its vacuum step lies 0.26 ± 0.05 V from that of the stack with no layer, for an unknown cause. So the zero of these shifts is unsure by about that much, and those from the blank were mostly more negative than the measured ones.", "threshold_shift_of_all_cells_V": {"mean": -0.665, "standard_error": 0.073, "cells": 128, "mean_from_the_stack_with_no_layer": -0.4}, "r2SCAN": {"vacuum_step_hafnia_less_silica_eV": -0.82, "slab_gap_eV": 4.276, "highest_filled_state_shares": {"Si": 0.0, "O": 0.93, "Hf": 0.05, "Gd": 0.02, "Ra": 0.01}, "lowest_empty_state_shares": {"Si": 0.0, "O": 0.13, "Hf": 0.87, "Gd": 0.0, "Ra": 0.0}, "threshold_shift_V": -0.032, "largest_force_left_eV_per_angstrom": 0.212, "dopants": {"Gd": {"effective_coordination_number": 5.09, "oxygen_bond_angstrom": 2.268, "share_of_its_oxygens_on_Si": 0.52, "share_of_its_oxygens_on_Hf": 0.48}, "Ra": {"effective_coordination_number": 7.42, "oxygen_bond_angstrom": 2.835, "share_of_its_oxygens_on_Si": 0.13, "share_of_its_oxygens_on_Hf": 0.87}}, "Si_O_Si_bridges": 41, "oxygens_on_one_Si": 13, "O_O_bonds": 0}, "structure_from_the_learned_potentials": {"cell_angstrom": [10.5, 10.5, 30.0], "elements": "Si O Si O O O O O O Si O O O O Si Si O Si O Si O O O O Si O Si Si O O Si O O Si Si Si O O O Si O Si O O O Si Si Si Si O O O O O O O O O O O Si Si O O Si O O Si O O O O O O O Hf Hf O O Hf O O O Hf O O Hf O Hf O O Hf O Hf O O Hf Hf O O Hf O O Hf O O O O Hf Hf Hf O O O O O Hf O Hf O O O O O O O O Hf Hf O O O Hf Hf Hf O O O O O O Hf Hf O O Gd Ra Gd Gd Ra O Gd O Gd Gd O O O O O O O O", "tags": "0001010000110101000111100111100111110110010100100001100100011101111000111121211111212121212121111122121121212222111221222221121112212212122212221111111111111111111", "positions_angstrom": [[9.522, 5.212, 6.695], [1.116, 10.161, 7.905], [8.882, 2.516, 6.688], [0.173, 10.195, 12.342], [2.77, 6.05, 5.862], [8.448, 2.874, 12.842], [8.828, 3.955, 5.911], [6.67, 3.954, 9.261], [2.35, 8.626, 5.98], [1.227, 9.735, 6.315], [1.069, 7.796, 13.243], [8.899, 5.43, 12.919], [7.623, 1.512, 6.421], [4.264, 8.409, 10.256], [9.323, 7.994, 6.634], [3.391, 4.413, 9.456], [2.025, 3.406, 5.6], [4.542, 7.228, 9.145], [2.175, 1.933, 7.65], [1.178, 0.732, 11.606], [6.903, 0.793, 13.077], [2.233, 4.162, 10.581], [3.901, 3.542, 12.61], [5.944, 7.46, 8.326], [6.15, 8.318, 6.946], [3.11, 0.316, 9.406], [8.277, 4.146, 13.828], [9.975, 7.95, 9.759], [0.796, 1.253, 10.108], [8.635, 5.38, 8.062], [1.447, 2.0, 6.193], [7.032, 9.389, 10.542], [8.475, 1.137, 10.849], [4.849, 8.282, 14.758], [8.289, 5.762, 11.392], [2.332, 3.604, 12.157], [1.71, 0.561, 5.472], [4.28, 3.093, 9.674], [4.683, 0.102, 11.618], [3.375, 7.465, 6.43], [9.518, 6.581, 5.852], [7.585, 1.784, 12.026], [7.717, 8.217, 6.527], [4.255, 5.777, 9.846], [3.365, 7.484, 8.056], [2.111, 4.739, 6.576], [0.992, 8.743, 12.009], [8.258, 4.146, 9.037], [6.875, 0.624, 7.587], [3.033, 4.495, 7.871], [9.944, 7.774, 8.14], [6.258, 2.43, 11.258], [1.906, 1.958, 12.33], [5.924, 9.937, 7.039], [8.842, 2.826, 8.286], [9.636, 9.476, 10.08], [4.935, 7.755, 5.975], [0.576, 4.932, 7.074], [10.242, 9.147, 5.946], [0.889, 7.895, 10.599], [8.238, 10.246, 10.019], [5.814, 2.678, 9.698], [5.98, 1.523, 8.579], [9.0, 6.989, 10.617], [3.715, 9.903, 10.591], [8.787, 4.453, 10.526], [4.828, 7.558, 13.3], [1.67, 0.915, 8.803], [10.326, 1.927, 6.316], [8.086, 10.448, 8.432], [1.422, 4.504, 13.077], [2.278, 9.837, 11.543], [1.431, 1.099, 20.93], [7.277, 4.42, 17.372], [1.404, 4.7, 24.523], [0.099, 7.188, 17.328], [8.41, 6.145, 22.993], [9.707, 9.038, 17.043], [8.131, 8.638, 13.695], [10.231, 8.994, 20.596], [5.828, 3.44, 19.67], [1.396, 6.181, 16.067], [6.652, 2.309, 22.517], [10.133, 1.905, 20.321], [1.398, 2.256, 24.46], [4.185, 5.419, 15.067], [3.153, 3.552, 24.099], [1.503, 6.081, 20.887], [6.654, 3.559, 24.104], [0.423, 3.654, 19.935], [4.907, 9.95, 24.52], [3.142, 0.07, 20.312], [10.151, 7.552, 22.502], [3.057, 7.35, 20.232], [7.447, 10.195, 16.376], [10.18, 7.463, 19.349], [8.786, 0.315, 17.683], [6.543, 8.94, 20.273], [6.657, 10.279, 22.706], [8.41, 9.957, 24.518], [6.716, 1.856, 20.261], [3.157, 5.023, 22.708], [3.635, 8.174, 15.832], [8.06, 8.428, 15.567], [10.154, 10.278, 22.696], [6.905, 0.136, 19.088], [3.152, 2.302, 22.512], [6.701, 4.366, 14.162], [4.908, 0.893, 22.998], [10.157, 8.806, 24.086], [1.405, 0.89, 22.985], [10.146, 2.306, 22.506], [4.492, 5.235, 17.796], [1.813, 8.975, 20.553], [8.348, 8.969, 20.986], [8.406, 2.264, 24.469], [4.908, 6.141, 22.996], [6.729, 7.654, 18.926], [3.159, 8.804, 24.09], [6.668, 7.557, 22.511], [3.161, 7.55, 22.507], [3.159, 10.275, 22.699], [4.901, 4.702, 24.528], [10.104, 0.066, 19.328], [4.386, 8.934, 20.009], [1.407, 7.509, 24.455], [4.974, 0.912, 20.901], [10.174, 5.51, 20.103], [9.049, 3.67, 17.174], [8.417, 7.513, 24.468], [6.656, 5.029, 22.714], [3.196, 1.108, 18.738], [8.405, 0.897, 22.991], [1.406, 6.136, 22.989], [3.301, 6.376, 16.622], [4.9, 2.259, 24.473], [8.431, 1.197, 21.05], [4.912, 7.51, 24.466], [8.406, 4.707, 24.524], [10.156, 5.023, 22.704], [4.659, 6.154, 20.728], [6.662, 8.807, 24.096], [10.153, 3.553, 24.096], [1.408, 9.95, 24.51], [2.32, 7.116, 18.345], [0.304, 5.979, 14.154], [4.887, 0.032, 17.033], [5.514, 4.059, 16.12], [5.1, 5.416, 12.978], [3.192, 3.603, 19.978], [10.026, 5.272, 18.051], [6.41, 9.099, 12.497], [8.559, 2.422, 18.918], [4.827, 1.468, 13.429], [6.406, 5.537, 19.296], [9.354, 6.844, 15.786], [4.96, 9.859, 14.35], [8.346, 5.644, 20.766], [9.52, 1.788, 16.662], [6.157, 7.758, 15.599], [9.229, 4.129, 15.127], [4.877, 2.128, 15.486], [6.736, 6.01, 11.63]]}, "structure_after_r2SCAN": {"cell_angstrom": [10.5, 10.5, 30.0], "elements": "Si O Si O O O O O O Si O O O O Si Si O Si O Si O O O O Si O Si Si O O Si O O Si Si Si O O O Si O Si O O O Si Si Si Si O O O O O O O O O O O Si Si O O Si O O Si O O O O O O O Hf Hf O O Hf O O O Hf O O Hf O Hf O O Hf O Hf O O Hf Hf O O Hf O O Hf O O O O Hf Hf Hf O O O O O Hf O Hf O O O O O O O O Hf Hf O O O Hf Hf Hf O O O O O O Hf Hf O O Gd Ra Gd Gd Ra O Gd O Gd Gd O O O O O O O O", "tags": "0001010000110101000111100111100111110110010100100001100100011101111000111121211111212121212121111122121121212222111221222221121112212212122212221111111111111111111", "positions_angstrom": [[9.522, 5.212, 6.695], [1.116, 10.161, 7.905], [8.882, 2.516, 6.688], [0.228, 10.203, 12.333], [2.77, 6.05, 5.862], [8.491, 2.866, 12.828], [8.828, 3.955, 5.911], [6.67, 3.954, 9.261], [2.35, 8.626, 5.98], [1.227, 9.735, 6.315], [1.178, 7.804, 13.205], [8.896, 5.434, 12.907], [7.623, 1.512, 6.421], [4.258, 8.406, 10.241], [9.323, 7.994, 6.634], [3.391, 4.409, 9.453], [2.025, 3.406, 5.6], [4.542, 7.228, 9.145], [2.175, 1.933, 7.65], [1.22, 0.756, 11.61], [6.926, 0.783, 13.064], [2.197, 4.168, 10.538], [3.872, 3.616, 12.554], [5.944, 7.46, 8.326], [6.15, 8.318, 6.946], [3.109, 0.3, 9.383], [8.289, 4.144, 13.806], [10.04, 7.98, 9.754], [0.82, 1.272, 10.114], [8.635, 5.38, 8.062], [1.447, 2.0, 6.193], [7.1, 9.335, 10.546], [8.472, 1.142, 10.825], [4.8, 8.357, 14.696], [8.317, 5.817, 11.386], [2.305, 3.643, 12.125], [1.71, 0.561, 5.472], [4.282, 3.092, 9.676], [4.788, 0.135, 11.511], [3.375, 7.465, 6.43], [9.518, 6.581, 5.852], [7.606, 1.784, 12.025], [7.717, 8.217, 6.527], [4.258, 5.773, 9.84], [3.365, 7.484, 8.056], [2.111, 4.739, 6.576], [1.074, 8.774, 11.992], [8.258, 4.146, 9.037], [6.875, 0.624, 7.587], [3.033, 4.495, 7.871], [9.944, 7.774, 8.14], [6.282, 2.46, 11.267], [1.922, 1.997, 12.324], [5.924, 9.937, 7.039], [8.842, 2.826, 8.286], [9.687, 9.508, 10.051], [4.935, 7.755, 5.975], [0.576, 4.932, 7.074], [10.242, 9.147, 5.946], [0.979, 7.967, 10.553], [8.268, 10.237, 10.015], [5.816, 2.674, 9.707], [5.98, 1.523, 8.579], [9.123, 7.003, 10.649], [3.762, 9.92, 10.57], [8.769, 4.487, 10.523], [4.72, 7.612, 13.254], [1.67, 0.915, 8.803], [10.326, 1.927, 6.316], [8.086, 10.448, 8.432], [1.376, 4.531, 13.033], [2.352, 9.886, 11.567], [1.441, 1.09, 20.892], [7.353, 4.398, 17.371], [1.42, 4.688, 24.472], [0.136, 7.215, 17.319], [8.426, 6.133, 22.942], [9.808, 9.079, 17.005], [8.35, 8.696, 13.658], [10.235, 8.974, 20.574], [5.843, 3.358, 19.55], [1.425, 6.225, 16.044], [6.669, 2.298, 22.466], [10.156, 1.88, 20.282], [1.414, 2.245, 24.409], [4.22, 5.49, 15.062], [3.169, 3.54, 24.048], [1.523, 6.061, 20.844], [6.67, 3.547, 24.052], [0.389, 3.635, 19.842], [4.924, 9.939, 24.468], [3.154, 0.041, 20.284], [10.167, 7.54, 22.451], [3.079, 7.347, 20.214], [7.564, 10.274, 16.333], [10.185, 7.46, 19.319], [8.907, 0.37, 17.625], [6.569, 8.916, 20.192], [6.674, 10.267, 22.655], [8.426, 9.945, 24.466], [6.714, 1.8, 20.206], [3.174, 5.011, 22.656], [3.724, 8.197, 15.904], [8.166, 8.521, 15.526], [10.17, 10.266, 22.645], [6.908, 0.098, 19.064], [3.168, 2.29, 22.461], [6.703, 4.35, 14.091], [4.924, 0.882, 22.946], [10.174, 8.794, 24.034], [1.421, 0.879, 22.934], [10.162, 2.294, 22.455], [4.488, 5.268, 17.788], [1.818, 8.945, 20.556], [8.354, 8.97, 20.966], [8.422, 2.252, 24.418], [4.924, 6.13, 22.945], [6.781, 7.644, 18.847], [3.175, 8.793, 24.039], [6.684, 7.546, 22.46], [3.177, 7.539, 22.456], [3.176, 10.263, 22.648], [4.918, 4.691, 24.476], [10.117, 0.041, 19.319], [4.41, 8.906, 19.998], [1.423, 7.497, 24.404], [4.968, 0.914, 20.869], [10.216, 5.505, 20.058], [9.128, 3.669, 17.169], [8.433, 7.502, 24.417], [6.673, 5.018, 22.663], [3.167, 1.015, 18.694], [8.421, 0.886, 22.94], [1.423, 6.125, 22.938], [3.321, 6.4, 16.628], [4.916, 2.248, 24.422], [8.445, 1.218, 21.006], [4.929, 7.498, 24.415], [8.423, 4.696, 24.473], [10.172, 5.012, 22.652], [4.676, 6.143, 20.71], [6.679, 8.795, 24.044], [10.169, 3.542, 24.044], [1.424, 9.939, 24.459], [2.322, 7.147, 18.327], [0.301, 6.036, 14.145], [4.937, 0.056, 16.997], [5.55, 4.073, 16.123], [5.089, 5.476, 12.951], [3.196, 3.595, 19.958], [10.076, 5.29, 18.008], [6.499, 9.053, 12.535], [8.585, 2.34, 18.82], [4.807, 1.51, 13.381], [6.438, 5.5, 19.301], [9.356, 6.874, 15.81], [4.843, 9.929, 14.268], [8.396, 5.635, 20.734], [9.704, 1.825, 16.632], [6.248, 7.938, 15.36], [9.211, 4.136, 15.124], [4.892, 2.176, 15.43], [6.782, 6.172, 11.623]]}, "run_times": ["melt and quench of 2 cells with the learned potential PET-MAD, 64 runs (163 atoms): 2,218 to 5,334 s each on 4 vCPUs (AMD EPYC, Intel Xeon).", "r²SCAN relaxation in VASP, 128 runs (163 atoms): 1,166 to 4,806 s each on 16 vCPUs (AMD EPYC, Intel Xeon).", "HSE06 single point in VASP, 4 runs (163 atoms): 1,309 to 2,585 s each on 16 vCPUs (AMD EPYC, Intel Xeon)."]}